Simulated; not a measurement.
{"formula": "Sr4In3Ge", "space_group": "Pmm2", "property": "Bader charges", "method": {"name": "r²SCAN, with Bader's analysis of the density", "program": "our DFT code", "known_error": "In our tests on over 100 crystals, our DFT code's and VASP's mean charges of an element differed by 0.01 e in the median, and by about 0.3 e at most, in perchlorates, where our DFT code's match a calculation with all the electrons."}, "notes": ["Sites are numbered by element in the order of the structure's list, and are given only where an element's atoms differ by 0.05 e or more.", "A Bader charge is not an oxidation state: in a salt it's usually smaller, and in an alloy it also counts how the atoms share the space.", "Our own script averages the atoms' charges, and gives any maximum of the density on a bond between two like atoms of a non-metal or metalloid to those atoms.", "Electrons between the atoms, as in an electride, count as an atom's unless the density has a maximum there."], "caution": "The crystal's structure or ground state is in some doubt; see the notes after the results.", "values": {"mean_charges_e": {"Sr": 1.33, "In": -1.23, "Ge": -1.63}, "charges_of_unlike_sites_e": {"In1": -1.32, "In2": -1.06, "In3": -1.29}, "mean_basin_volumes_Å3": {"Sr": 23.2, "In": 46.1, "Ge": 43.0}}, "structure": {"cell": {"a": 4.679, "b": 4.73, "c": 12.388}, "sites": [["Sr", "1a", 0, 0, 0], ["Sr", "1b", 0, 0.5, 0.4899], ["Sr", "1c", 0.5, 0, 0.2658], ["Sr", "1d", 0.5, 0.5, 0.7905], ["In", "1a", 0, 0, 0.7106], ["In", "1b", 0, 0.5, 0.201], ["In", "1c", 0.5, 0, 0.5641], ["Ge", "1d", 0.5, 0.5, 0.0638]], "relaxed_in": "r²SCAN", "starting_structure": "a calculated one from the Alexandria database"}, "ground_state": {"method": "r²SCAN", "program": "our DFT code", "energy_above_hull_meV_per_atom": 22, "magnetic_order": "antiferromagnetic"}, "notes_on_the_results": {"notes": ["The remaining notes are on the crystal's structure and ground state.", "Only some starts reach its moments, and DFT often gives such a metal moments that the real one lacks, so this one's may not be real."]}, "run_times": {"this_property": ["Our DFT code, r²SCAN single point with Bader charges, 2 runs (16 atoms, 168 k-points, spin-polarised): 88 to 95 s each on 16 vCPUs (AMD EPYC)."]}}